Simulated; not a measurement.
{"formula": "PuCl4F", "space_group": "I4/m", "property": "magnetic ordering temperature, exchange couplings and magnons", "method": {"name": "r²SCAN+rVV10 fit to collinear orders' energies, with a classical Monte Carlo", "program": "The DFT code and UppASD 6.0.2", "known_error": "Our tests had too few crystals with such spins to give its error."}, "notes": ["These values belong to the calculated collinear order, which may well not be the real one, and another order would have others.", "The couplings are from the energies of collinear orders, with the relaxed crystal held. 16 runs were made, in cells of up to 24 atoms. The k-meshes have 16 to 45 points.", "The Curie–Weiss temperature is much rougher than an ordering temperature, and can have the wrong sign where couplings compete.", "With the same couplings, quantum spins S would have mean-field and Curie–Weiss temperatures (S + 1)/S times as large as these classical ones.", "The remaining notes are on the crystal's structure and ground state.", "A partly filled 5f shell has several states in r²SCAN, and a calculation can end in one that is up to 0.1 eV per atom above the lowest, with another gap and another ranking of the magnetic orders.", "r²SCAN puts the filled 5f levels of plutonium too high and the empty ones too low, so the real gap may be much wider than r²SCAN's, as it was by 1.5 to 2 eV in our tests of three dioxides.", "r²SCAN+rVV10 can choose the wrong magnetic order, or give one to a crystal that really has none."], "caution": "Some of these results are doubtful; see the notes after them.", "structure": {"cell": {"a": 8.502, "c": 4.433}, "sites": [["Pu", "2a", 0, 0, 0], ["Cl", "8h", 0.0779, 0.2788, 0], ["F", "2b", 0, 0, 0.5]], "relaxed_in": "r²SCAN+rVV10", "starting_structure": "a calculated one from the Alexandria database"}, "values": {"neel_temperature_K": null}, "ground_state": {"method": "r²SCAN+rVV10", "program": "dft", "energy_above_hull_meV_per_atom": 121, "magnetic_order": "antiferromagnetic"}, "notes_on_the_results": {"notes": ["Because of the f moments of Pu, none of the figures below is given as a value.", "They are fitted to E = −Σ J e·e over pairs of unit vectors, so a positive J favours parallel spins. There are 5 couplings, out to 9.0 Å, which take in those of longer bonds. Of the couplings, 2 are too small to tell from none, and taken as none. The fit misses the energies by 0.01 meV per spin, where those energies span 3.9 meV per spin. The spins are Pu 3.0 μB, by the orders' net moments. Spin–orbit coupling is left out, and the functional describes the f moments of Pu badly, so what follows may be far from the truth.", "The chief couplings in meV, each with the first atom's number of such neighbours and how their spins lie: Pu–Pu −1.44 (2 at 4.43 Å, opposed), +0.21 (8 at 6.41 Å, half opposed), −0.03 (4 at 8.50 Å, half opposed).", "All of one atom's couplings add up to: Pu +2.89 meV. In such a sum each counts as positive where it favours this order. In the model, parallel spins lie 2.1 meV per spin above this order, with the structure held.", "Cooled in UppASD, the model ends in a spiral or canted state, 0.06 meV per spin below this order. That gain is 4.1% of the cooled state's energy. In that state the Pu–Pu pairs at 6.41 Å that are opposed in this order have a mean cosine of 0.00, and the Pu–Pu pairs at 6.41 Å that are parallel in this order have a mean cosine of 0.00.", "In a classical Monte Carlo (UppASD) the cooled state orders at 3.0 K, against 12 K in mean field. That state isn't the collinear order that was calculated. The Curie–Weiss temperature is −5.1 K for these classical spins.", "The remaining notes are on the crystal's structure and ground state.", "The ground state's moments on plutonium are the spins alone, without the orbital moments that spin–orbit coupling brings. The real moments on plutonium, and their order, may be quite different, or they may vanish."]}, "run_times": {"this_property": ["r²SCAN+rVV10 single point, 12 runs (spin-polarised): from 32 s to 3.5 min (both of those: 24 atoms, 3×3×3 k-mesh) on 16 vCPUs, summing to 18 min.", "r²SCAN+rVV10 single point, 4 runs (12 atoms, spin-polarised): from 1.8 min to 2.5 min (both of those: 30 k-points) on 4 vCPUs (Intel Xeon), summing to 8.4 min.", "UppASD, classical Heisenberg Monte Carlo temperature scan with the model's ground state (2 spins and 14 couplings per cell, supercells of some thousands of spins): 25 s on 16 vCPUs (AMD EPYC).", "Together these used 5.6 vCPU-hours."]}}